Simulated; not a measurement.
{"formula": "NdCr2Si2", "space_group": "I4/mmm", "property": "optical response and colour of a metal", "method": {"name": "r²SCAN", "program": "our DFT code", "known_error": "In our tests on 21 metals, its reflectance near 633 nm missed the measured one by 4 percentage points in the median, but by 19 to 28 in copper, TiN and AuAl₂, and in an earlier test by 38 in VN."}, "notes": ["The spectrum is that of independent particles, without local fields or spin–orbit coupling. The free electrons' damping isn't calculated, but taken as 0.1 eV. The transitions between bands are smeared by 0.1 eV, and their lifetimes, which would smooth peaks and dips, are left out.", "A reflectance is a flat surface's at normal incidence, and the colour is that of its mirror reflection in daylight. They and ε are means over polarisations. The film is free-standing and has that mean ε, and the sunlight is AM1.5G. The sphere is far smaller than the wavelength, and a value for a range is a mean over photon energy. The dip is the lowest clear local minimum from 390 to 750 nm, and its place is only rough.", "These are the figures of the magnetic order that is given, and can change much with that order. The plasma energy and colour can be far off if the moments are false. The 4f electrons of Nd are held in the core, so every transition from or to them is missing.", "The lowest plasmon is taken as the first energy at which ε₁ rises through zero with an ε₂ under 2, or under 5 if that zero is sharp. The strongest peak of energy loss can lie far higher. Over 8 eV ε₁ often grazes zero, so the plasmon can be many eV wide, and another zero could have counted. Its energy hasn't been tested against measurement.", "The remaining notes are on the crystal's structure and ground state.", "Nd is calculated as trivalent, with its 4f electrons held in the core, so their moment and levels are left out. Its PAW file is pslibrary's, regenerated with an added f projector that was set by agreement with VASP.", "r²SCAN can give a metal moments that are too large, or that the real one lacks, and can choose the wrong order.", "r²SCAN's large moments on Cr made several metals' volumes over 5% too large in our tests."], "structure": {"cell": {"a": 4.082, "c": 10.768}, "sites": [["Nd", "2a", 0, 0, 0], ["Cr", "4d", 0, 0.5, 0.25], ["Si", "4e", 0, 0, 0.3865]], "relaxed_in": "r²SCAN", "starting_structure": "a calculated one from the Materials Project"}, "values": {"unscreened_plasma_energy_of_free_electrons_eV": 3.04, "least_unscreened_plasma_energy_over_polarisations_eV": 2.62, "polarisation_of_plasmon_and_onset": "across c", "lowest_plasmon_eV": 16.24, "interband_onset_eV": null, "reflectance_percent": {"450 nm": 45, "550 nm": 51, "633 nm": 51, "650 nm": 49}, "permittivity_at_633_nm": {"ε1": 16, "ε2": 22}, "dip_in_reflectance": {"wavelength_nm": 460, "reflectance_percent": 44}, "interband_ε2": {"0.5 eV": 11, "0.75 eV": 27, "1 eV": 21, "1.25 eV": 18, "1.5 eV": 13, "2 eV": 24, "3 eV": 17, "5 eV": 7.8}, "colour_CIELAB": {"L*": 77, "a*": 1, "b*": 6, "C*": 6}, "sunlight_absorbed_by_an_opaque_piece_percent": 52, "daylight_through_a_10_nm_film_percent": 22, "width_of_hyperbolic_range_eV": 0.0, "absorption_of_a_small_sphere_in_water_um2_per_um3": {"400 to 700 nm": 12, "700 to 1350 nm": 5.4}, "mean_interband_ε2_from_800_to_2500_nm": 19}, "ground_state": {"method": "r²SCAN", "program": "our DFT code", "energy_above_hull_meV_per_atom": 0, "magnetic_order_without_4f_moments": "antiferromagnetic"}, "notes_on_the_results": {"notes": ["The free electrons' plasma energy is 3.04 eV (3.2 across c and 2.6 along c). The plasmon is given for light polarised across c, where the crystal conducts best. That polarisation's ε₁ first rises through zero at 0.49 eV, but with an ε₂ of 20 that is too damped to count as a plasmon. The lowest zero that is sharp, or has little loss, is the plasmon at 16.24 eV.", "Up to 8 eV, the mean ε₂ of the transitions between bands has local peaks of 27 at 0.8 eV and 26 at 2.1 eV. For light polarised across c, the ε₂ of the transitions between bands is already over 1 at 0.3 eV, the lowest energy that is looked at, so no onset is given. A clear window, in which it stays under 1 just above the plasmon, is looked for only where the plasmon lies under 5 eV.", "At 633 nm, depending on the polarisation, it reflects 50% across c and 53% along c, a contrast of 3 points.", "Between 0.5 and 5 eV, a small sphere of it in water absorbs with its most prominent peak at 1.50 eV, where its cross-section for each volume is 7.1 μm² per μm³ and ε is 4.4 + 13i for the polarisation that absorbs most. By 5 eV that cross-section has risen further, to 52. The sphere's plasmon needs ε₁ near −3.5 and a small ε₂.", "From 3.99 eV to 5.66 eV, ε₁ is negative for one polarisation and positive for another, and that is the widest of several such stretches. But to count as hyperbolic it has to be larger in size than ε₂ in both, and no such range is 0.05 eV wide. Within that stretch it comes nearest at 5.32 eV, where ε is 1.5 + 8.4i across c and −1.7 + 8.4i along c."]}, "run_times": {"this_property": ["Our DFT code, r²SCAN single point with independent-particle optics (5 atoms, 972 k-points, 42 empty bands, spin-polarised): 9.1 min on 4 vCPUs (AMD EPYC)."]}}